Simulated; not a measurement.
{"formula": "Sc2Ag3Zn4", "space_group": "P-3m1", "property": "orbital make-up of the electronic states", "method": {"name": "r²SCAN, with Löwdin's projections of the states", "program": "our DFT code", "known_error": "In our tests on 61 crystals, our DFT code and VASP agreed within 0.05 eV on a centre and 1 point on a share nine times in ten, but another choice of orbitals often changes a share by 10 to 60% of itself, and typically moves a centre by 0.1 eV, or by 0.3 for an early metal's d and 0.7 for a metal's p."}, "notes": ["Our DFT code projects the states on free atoms' orbitals, made orthogonal by Löwdin's method, and our own script averages over energy, so counts and shares are approximate.", "A shell's centre is the mean energy of the middle 80% of its filled states, over all its element's atoms, and its marks are the means around their 10% and 90% points. Its count includes its share of the bonds, so a formally empty shell has one too.", "In our tests against measurement (in arXiv:1505.05245 and arXiv:2007.11150), r²SCAN put the d states of Zn and Cd 1.6 to 3.2 eV too high.", "Energies are from the Fermi level, and states are counted down to −12 eV, or −17 for Sc 3d and Zn 3d. A shell may have gaps between its marks, so its centre is a mean and needn't be a level. Weight in a distant band can pull a mark far out, and the centre too.", "Densities of states are of both spins, and are converged to about 5%, except beside narrow peaks and in dips. Those at the Fermi level are averaged over about 0.1 eV, so beside a steep edge they take in its tail.", "The rest of the states lies in shells that aren't named, such as most elements' outer s, or in no orbital, as between the atoms. Most metals' empty p shells aren't projected on, so their neighbours' counts and shares take in part of that weight.", "The d shell of Sc is wide enough to take in part of the neighbours' states, so its weight in the filled states and at the Fermi level can be too high."], "structure": {"cell": {"a": 4.536, "c": 8.405}, "sites": [["Sc", "2d", "1/3", "2/3", 0.2265], ["Ag", "1a", 0, 0, 0], ["Ag", "2d", "1/3", "2/3", 0.5787], ["Zn", "2c", 0, 0, 0.3499], ["Zn", "2d", "1/3", "2/3", 0.8994]], "relaxed_in": "r²SCAN", "starting_structure": "a calculated one from the Alexandria database"}, "values": {"filled_shells": {"Sc 3d": {"electrons_per_atom": 2.3, "centre_eV": -1.74, "lower_mark_eV": -5.9, "upper_mark_eV": -0.2}, "Ag 4d": {"electrons_per_atom": 9.8, "centre_eV": -5.13, "lower_mark_eV": -6.3, "upper_mark_eV": -4.2}, "Zn 3d": {"electrons_per_atom": 10.0, "centre_eV": -7.54, "lower_mark_eV": -7.8, "upper_mark_eV": -7.0}}, "states_at_the_fermi_level_per_eV_per_atom": 0.34, "mean_states_per_eV_per_atom_in_ranges_from_the_fermi_level": {"−1.5 to 0 eV": 0.45, "−0.3 to 0 eV": 0.54, "0 to 0.3 eV": 0.31, "0 to 1.5 eV": 0.42}, "shares_at_the_fermi_level_percent": {"Sc 3d": 56, "Ag 4d": 5, "Zn 3d": 1, "the rest": 38}, "states_at_the_fermi_level_per_eV_per_atom_of_its_element": {"Sc 3d": 0.86, "Ag 4d": 0.053, "Zn 3d": 0.007}}, "ground_state": {"method": "r²SCAN", "program": "our DFT code", "energy_above_hull_meV_per_atom": 59, "magnetic_order": "none"}, "notes_on_the_results": {"notes": ["Within 1.5 eV of the Fermi level the density of states, per eV and atom and averaged over about 0.1 eV, is highest (0.90) at the upper end of that range. Within 1.5 eV of the Fermi level it is lowest (0.23) at +0.95 eV."]}, "run_times": {"this_property": ["Our DFT code, r²SCAN single point with density of states (9 atoms, 405 k-points, 2,312-point k-mesh for the density of states): 21 s on 16 vCPUs (Intel Xeon)."]}}